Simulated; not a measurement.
{"formula": "RbTlSiS3", "space_group": "C2/m", "property": "band gap under pressure", "method": {"name": "r²SCAN+rVV10, from cells of slightly less and more volume with the shape and atoms relaxed, at 0 K", "program": "dft", "known_error": "In our tests of r²SCAN on nine mostly stiff crystals without moments, the gap's dE/d ln V was on average 1.0 eV from the measured one and its dE/dP 7 meV per GPa, though a soft crystal's error per GPa can be many times that."}, "notes": ["The slopes leave out spin–orbit coupling, which can change them.", "The remaining notes are on the crystal's structure and ground state.", "The gap in r²SCAN+rVV10 is typically 20 to 30% too narrow, by our tests."], "values": {"gap_slope_with_pressure_meV_per_GPa": -129, "gap_slope_with_log_volume_eV": 2.6, "least_direct_gap_slope_with_log_volume_eV": 2.76, "hydrostatic_bulk_modulus_GPa": 20.1}, "structure": {"cell": {"a": 12.857, "b": 6.721, "c": 9.374, "beta": 124.86}, "sites": [["Rb", "4i", 0.2045, 0, 0.8216], ["Tl", "4i", 0.3997, 0, 0.6097], ["Si", "4i", 0.1133, 0, 0.1813], ["S", "4g", 0, 0.2399, 0], ["S", "4i", 0.1101, 0, 0.4007], ["S", "4i", 0.2957, 0, 0.237]], "relaxed_in": "r²SCAN+rVV10", "starting_structure": "a calculated one, made by putting other elements into a structure from the Materials Project or the Crystallography Open Database and relaxing it with the learned potential PET-OMat"}, "ground_state": {"method": "r²SCAN+rVV10", "program": "dft", "energy_above_hull_meV_per_atom": 0, "band_gap_eV": 2.68, "band_gap_with_spin_orbit_eV": 2.61, "magnetic_order": "none"}, "notes_on_the_results": {"notes": ["With 2% less and more volume (steps of 0.02 in ln V), and the shape and atoms relaxed, the pressure changes by +0.42 and −0.38 GPa, which is a bulk modulus of 20.1 GPa. Each 1% of volume changes a by 0.51%, b by 0.32% and c by 0.39%, and the angles too.", "The r²SCAN+rVV10 gap changes by −51 meV when squeezed and by +53 meV when stretched, so dE/d ln V is 2.60 eV and dE/dP is −129.1 meV per GPa.", "The least direct gap changes by −56 meV when squeezed and by +54 meV when stretched, so its dE/d ln V is 2.76 eV and its dE/dP is −137.4 meV per GPa."]}, "run_times": {"this_property": ["r²SCAN+rVV10 relaxation in a fixed cell, 7 runs (12 atoms, 120 k-points): from 5 s (1 step) to 18 s (5 steps) on 16 vCPUs, summing to 75 s.", "r²SCAN+rVV10 single point with band energies, 3 runs (12 atoms, 36 k-points, bands at 49 k-points): 4 to 5 s each on 16 vCPUs (AMD EPYC), summing to 13 s.", "Together these used 23 vCPU-minutes."]}}